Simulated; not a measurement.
{"formula": "CuInI2Br2", "space_group": "P1", "property": "effective masses", "method": {"name": "r²SCAN+rVV10 without spin–orbit coupling or phonons, as the bare bands' conductivity masses, averaged over each edge's carriers at 300 K", "program": "The DFT code and BoltzTraP2 26.3.1", "known_error": "In our tests against HSE06 with spin–orbit coupling, r²SCAN's mean masses were 8% off for the electrons of 12 semiconductors and 13% off for the holes of nine, which were mostly too light."}, "notes": ["A carrier's mass is the harmonic mean over directions.", "The distance to the next band is the least at one k-point, among the states within 0.1 eV of the edge.", "Spin–orbit coupling on its heavy atoms can change the masses markedly.", "The remaining notes are on the crystal's structure and ground state.", "r²SCAN binds monovalent Cu in halides too weakly against divalent Cu and the metal, by 0.3 to 0.5 eV for each Cu atom in our tests against measurement. So it makes the real CuCl, CuBr and CuI unstable, and halides with less Cu too stable.", "r²SCAN+rVV10 puts Cu's and Ag's filled d levels too high, so such a compound's gap is typically 1 to 2 eV too narrow, and can close."], "structure": {"cell": {"a": 5.871, "b": 5.887, "c": 7.056, "alpha": 113.58, "beta": 113.08, "gamma": 90.26}, "sites": [["Cu", "1a", 0, 0, 0], ["In", "1a", 0.7554, 0.2379, 0.4997], ["I", "1a", 0.1553, 0.6346, 0.7613], ["I", "1a", 0.363, 0.3848, 0.2356], ["Br", "1a", 0.6305, 0.1104, 0.7576], ["Br", "1a", 0.877, 0.8633, 0.2388]], "relaxed_in": "r²SCAN+rVV10", "starting_structure": "a calculated one from the Open Quantum Materials Database"}, "values": {"electron_mass_mₑ": 0.43, "electron_masses_by_direction_mₑ": {"at 12° from [110]": 0.37, "at 12° from [1−10]": 0.4, "at 9° from the normal to the ab plane": 0.53}, "electron_density_of_states_mass_mₑ": 0.4, "effective_density_of_conduction_states_at_300_K_per_cm3": 6.4e+18, "conduction_bottom_at": "Γ", "distance_to_the_next_conduction_band_eV": 2.1, "hole_mass_mₑ": 2.5, "hole_masses_by_direction_mₑ": {"at 7° from c": 1.3, "at 23° from [1−10]": 3.2, "at 18° from the normal to the bc plane": 7.0}, "hole_density_of_states_mass_mₑ": 3.1, "effective_density_of_valence_states_at_300_K_per_cm3": 1.4e+20, "valence_top_at": "Γ", "distance_to_the_next_valence_band_eV": 0.01}, "ground_state": {"method": "r²SCAN+rVV10", "program": "dft", "energy_above_hull_meV_per_atom": 43, "magnetic_order": "none"}, "run_times": {"this_property": ["r²SCAN+rVV10 single point with band energies, 5 runs (6 atoms, 4×4×4 k-mesh): from 6 s (bands at 148 k-points) to 10 s (bands at 320 k-points) on 16 vCPUs, summing to 42 s.", "BoltzTraP2, band interpolation and Boltzmann transport (6 atoms, 4 bands, 680 irreducible k-points): 13 s on 4 vCPUs (AMD EPYC).", "Together these used 12 vCPU-minutes."]}}